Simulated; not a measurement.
{"formula": "Lu15YO24", "space_group": "C2", "property": "relaxed structure and formation energy", "method": {"name": "r²SCAN", "program": "dft", "known_error": "On oxides and halides in our tests, it missed measured formation enthalpies by 0.07 eV per atom and volumes by 1% on average. Its competing phases and elements may have used any of our builds. Put on one zero, their energies agreed within 0.13 meV per atom in nine of ten, but about one magnetic run in fifty ended in another state."}, "notes": ["A learned potential took the relaxation's first steps, and DFT finished it. No distortion of lower symmetry was looked for, except any that an order of spins or orbitals brings, so the crystal may be unstable against one.", "The hull is built from a list of measured and predicted phases of these elements, in the same method. Most of those were relaxed by a learned potential and then loosely by DFT, which in a few left the potential's cell as it was.", "In our tests the cohesive energies of 22 transition metals missed by 0.4 eV per atom on average, and a compound carries its elements' errors in proportion.", "A label such as Lu1 counts that element's sites, in the structure's order.", "The formation energy is relative to hcp Lu (ferromagnetic in r²SCAN, unlike the real metal; the moments lower that metal by about 25 meV per Lu atom), hcp Y (ferromagnetic in r²SCAN, unlike the real metal; the moments lower that metal by about 40 meV per Y atom) and O₂ molecules.", "Our list of phases has no other structure of this formula, so none was compared.", "The gap in r²SCAN is typically 20 to 30% too narrow, by our tests."], "values": {"formation_energy_eV_per_atom": -3.86, "energy_above_hull_meV_per_atom": 1, "cohesive_energy_eV_per_atom": 7.29, "band_gap_eV": 4.09, "gap_is_direct": true, "least_direct_gap_eV": 4.09, "density_g_per_cm3": 9.21, "volume_Å3_per_atom": 13.96, "magnetic_order": "none", "dimensions_of_bonding": 3, "is_polar": true, "nearest_neighbours_Å": {"Lu–O": 2.19, "Y–O": 2.23}, "neighbours": {"Lu1, Lu2, Lu3, Lu4, Lu5, Lu6, Lu7, Lu8 and Lu9": "6 O at 2.19 to 2.29 Å", "Y": "6 O (2 at 2.23, 2 at 2.26 and 2 at 2.32 Å)", "O1, O2, O3, O5, O6, O7, O9, O10 and O11": "4 Lu at 2.19 to 2.29 Å", "O4, O8 and O12": "3 Lu at 2.19 to 2.28 Å and 1 Y at 2.23 to 2.32 Å"}, "shortest_distances_of_other_pairs_Å": {"Lu–Lu": 3.42, "Lu–Y": 3.45}, "lowest_mixture_of_other_formulas": [{"formula": "Lu2O3", "space_group": "Ia-3", "share_of_atoms": 0.938, "formation_energy_eV_per_atom": -3.86, "structure_is_from": "the Materials Project"}, {"formula": "Y2O3", "space_group": "Ia-3", "share_of_atoms": 0.062, "formation_energy_eV_per_atom": -3.871, "structure_is_from": "the Materials Project"}], "energy_above_that_mixture_meV_per_atom": 1}, "structure": {"cell": {"a": 14.66, "b": 10.375, "c": 10.372, "beta": 134.95}, "sites": [["Lu", "2a", 0, -0.0003, 0], ["Lu", "2a", 0, 0.5, 0], ["Lu", "2b", 0, 0.0663, 0.5], ["Lu", "4c", 0.0331, 0.2822, 0.7838], ["Lu", "4c", 0.0337, 0.7836, 0.2833], ["Lu", "4c", 0.2493, 0.0326, 0.0319], ["Lu", "4c", 0.2496, 0.0333, 0.5332], ["Lu", "4c", 0.2494, 0.2836, 0.2493], ["Lu", "4c", 0.2492, 0.7821, 0.2484], ["Y", "2b", 0, 0.5653, 0.5], ["O", "4c", 0.1083, 0.1531, 0.0111], ["O", "4c", 0.1082, 0.653, 0.2055], ["O", "4c", 0.1083, 0.9131, 0.511], ["O", "4c", 0.1104, 0.4108, 0.71], ["O", "4c", 0.1192, 0.8808, 0.9778], ["O", "4c", 0.1201, 0.1859, 0.4789], ["O", "4c", 0.1199, 0.381, 0.2618], ["O", "4c", 0.1214, 0.6862, 0.7648], ["O", "4c", 0.1522, 0.1404, 0.7821], ["O", "4c", 0.1522, 0.4247, 0.0227], ["O", "4c", 0.1531, 0.9247, 0.2829], ["O", "4c", 0.1549, 0.6437, 0.5235]], "relaxed_in": "r²SCAN", "before_relaxation": {"source": "a guess, made by putting other elements into another crystal's structure, and relaxing or resizing it with learned potentials", "space_group": "C2", "cell": {"a": 14.641, "b": 10.355, "c": 10.354, "beta": 134.99}, "sites": [["Lu", "2a", 0, 0, 0], ["Lu", "2a", 0, 0.5001, 0], ["Lu", "2b", 0, 0.066, 0.5], ["Lu", "4c", 0.0327, 0.2822, 0.7833], ["Lu", "4c", 0.0338, 0.7835, 0.2832], ["Lu", "4c", 0.2491, 0.0323, 0.0316], ["Lu", "4c", 0.2494, 0.0331, 0.5329], ["Lu", "4c", 0.2493, 0.2838, 0.249], ["Lu", "4c", 0.2491, 0.7819, 0.2482], ["Y", "2b", 0, 0.5654, 0.5], ["O", "4c", 0.1079, 0.153, 0.0105], ["O", "4c", 0.108, 0.6527, 0.2052], ["O", "4c", 0.1082, 0.9132, 0.5108], ["O", "4c", 0.1105, 0.4105, 0.71], ["O", "4c", 0.1187, 0.8808, 0.9775], ["O", "4c", 0.12, 0.1857, 0.4786], ["O", "4c", 0.1198, 0.3806, 0.2617], ["O", "4c", 0.1213, 0.6863, 0.7653], ["O", "4c", 0.1523, 0.1399, 0.7822], ["O", "4c", 0.1521, 0.425, 0.0222], ["O", "4c", 0.1532, 0.9246, 0.2832], ["O", "4c", 0.1552, 0.6437, 0.5237]]}}, "notes_on_the_results": {"notes": ["Through its 6 O, each Lu shares edges with 5 to 6 Lu and 0 to 1 Y, and corners with 5 to 6 Lu (Lu–O–Lu 124 to 127°) and 0 to 1 Y. Through its 6 O, Y shares edges with 6 Lu, and corners with 6 Lu.", "The relaxed crystal is itself among the listed phases, one built by analogy with a form of TmY₁₅O₂₄.", "No moments survive from a start with parallel spins.", "The band gap is direct, at Γ."]}, "run_times": {"relaxation_and_ground_state": ["The learned potential PET-MAD, first guess at the structure, which DFT may not use (40 atoms): 14 s on 4 vCPUs (Intel Xeon).", "r²SCAN single point, 2 runs (40 atoms): 31 s (24 k-points, spin-polarised) and 2.0 min (72 k-points) on 16 vCPUs (AMD EPYC).", "r²SCAN relaxation (40 atoms, 24 k-points, 5 steps): 42 s on 16 vCPUs (AMD EPYC).", "r²SCAN single point with band energies, 2 runs (40 atoms, 24 k-points): 25 s (bands at 5 k-points) and 80 s (bands at 68 k-points) on 16 vCPUs (AMD EPYC).", "Together these used 80 vCPU-minutes."]}}